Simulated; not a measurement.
{"formula": "Sc2PdPt3Si4", "space_group": "P-4m2", "property": "orbital make-up of the electronic states", "method": {"name": "r²SCAN, with Löwdin's projections of the states", "program": "our DFT code", "known_error": "In our tests on 61 crystals, our DFT code and VASP agreed within 0.05 eV on a centre and 1 point on a share nine times in ten, but another choice of orbitals often changes a share by 10 to 60% of itself, and typically moves a centre by 0.1 eV, or by 0.3 for an early metal's d and 0.7 for a metal's p."}, "notes": ["Our DFT code projects the states on free atoms' orbitals, made orthogonal by Löwdin's method, and our own script averages over energy, so counts and shares are approximate.", "A shell's centre is the mean energy of the middle 80% of its filled states, over all its element's atoms, and its marks are the means around their 10% and 90% points. Its count includes its share of the bonds, so a formally empty shell has one too.", "Energies are from the Fermi level, and states are counted down to −12 eV, or −17 for Sc 3d and Si 3p. A shell may have gaps between its marks, so its centre is a mean and needn't be a level. Weight in a distant band can pull a mark far out, and the centre too.", "Densities of states are of both spins, and are converged to about 5%, except beside narrow peaks and in dips. Those at the Fermi level are averaged over about 0.1 eV, so beside a steep edge they take in its tail.", "The rest of the states lies in shells that aren't named, such as most elements' outer s, or in no orbital, as between the atoms. Most metals' empty p shells aren't projected on, so their neighbours' counts and shares take in part of that weight.", "The d shell of Sc is wide enough to take in part of the neighbours' states, so its weight in the filled states and at the Fermi level can be too high.", "These states are calculated without spin–orbit coupling, which would split Pt 5d."], "structure": {"cell": {"a": 4.004, "c": 10.132}, "sites": [["Sc", "2g", 0, 0.5, 0.2441], ["Pd", "1a", 0, 0, 0], ["Pt", "1b", 0.5, 0.5, 0], ["Pt", "2g", 0, 0.5, 0.6319], ["Si", "1c", 0.5, 0.5, 0.5], ["Si", "1d", 0, 0, 0.5], ["Si", "2g", 0, 0.5, 0.8623]], "relaxed_in": "r²SCAN", "starting_structure": "a calculated one from the Alexandria database"}, "values": {"filled_shells": {"Sc 3d": {"electrons_per_atom": 1.8, "centre_eV": -2.14, "lower_mark_eV": -6.8, "upper_mark_eV": -0.2}, "Pd 4d": {"electrons_per_atom": 9.2, "centre_eV": -4.26, "lower_mark_eV": -6.4, "upper_mark_eV": -2.2}, "Pt 5d": {"electrons_per_atom": 8.9, "centre_eV": -4.86, "lower_mark_eV": -7.0, "upper_mark_eV": -2.5}, "Si 3p": {"electrons_per_atom": 3.0, "centre_eV": -4.43, "lower_mark_eV": -7.9, "upper_mark_eV": -0.9}}, "states_at_the_fermi_level_per_eV_per_atom": 0.48, "mean_states_per_eV_per_atom_in_ranges_from_the_fermi_level": {"−1.5 to 0 eV": 0.45, "−0.3 to 0 eV": 0.5, "0 to 0.3 eV": 0.46, "0 to 1.5 eV": 0.41}, "shares_at_the_fermi_level_percent": {"Sc 3d": 34, "Si 3p": 27, "Pt 5d": 17, "Pd 4d": 9, "the rest": 13}, "states_at_the_fermi_level_per_eV_per_atom_of_its_element": {"Sc 3d": 0.82, "Pd 4d": 0.45, "Pt 5d": 0.27, "Si 3p": 0.33}}, "ground_state": {"method": "r²SCAN", "program": "our DFT code", "energy_above_hull_meV_per_atom": 23, "magnetic_order": "none"}, "notes_on_the_results": {"notes": ["Within 1.5 eV of the Fermi level the density of states, per eV and atom and averaged over about 0.1 eV, is highest (0.61) at +1.20 eV. Within 1.5 eV of the Fermi level it is lowest (0.27) at the upper end of that range."]}, "run_times": {"this_property": ["Our DFT code, r²SCAN single point with density of states (10 atoms, 324 k-points, 1,792-point k-mesh for the density of states): 21 s on 16 vCPUs (AMD EPYC)."]}}